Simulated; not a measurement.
{"formula": "Cs2NiVS4", "space_group": "C2/c", "property": "magnetic ground state among collinear orders", "method": {"name": "r²SCAN+rVV10", "program": "dft", "known_error": "On insulators without a U in our tests, it told rightly whether a magnet has a net moment or is an antiferromagnet in 124 of 135, missed measured ordered moments by 0.4 μB on average, and gave an order to 9 of 22 that really have none. Its competing phases and elements may have used any of our builds. Put on one zero, their energies agreed within 0.13 meV per atom in nine of ten, but about one magnetic run in fifty ended in another state."}, "notes": ["The moments are spins alone, and a site's is that within a sphere whose radius is about 0.4 of its atom's shortest bond.", "A label such as S2 counts that element's sites, in the structure's order.", "r²SCAN's large moments can open a gap in a chalcogenide or pnictide of Fe, Co or Ni that is really a metal, as FeSe is, though a real gap may also be over twice as wide."], "caution": "Some of these results are doubtful; see the notes after them.", "values": {"magnetic_order": "antiferromagnetic", "kind_of_order_is_decided_in_this_method": true, "net_moment_μB_per_formula_unit": 0.0, "site_moments_μB": {"Ni": [0.81, -0.81], "V": [0.15, -0.15], "S2": [0.04, -0.04], "S1": [0.04, -0.04]}, "list_of_orders": [{"order": "spins opposed in all of the Ni–Ni pairs at 5.37 Å, all at 6.88 Å and half at 7.33 Å", "energy_meV_per_magnetic_atom": -3.7}, {"order": "the ground state's order (spins opposed in all of the Ni–Ni pairs at 5.37 Å, half at 6.88 Å and half at 7.33 Å)", "energy_meV_per_magnetic_atom": -3.3}, {"order": "spins opposed in all of the Ni–Ni pairs at 5.37 Å, none at 6.88 Å and half at 7.33 Å", "energy_meV_per_magnetic_atom": -3.0}, {"order": "spins opposed in none of the Ni–Ni pairs at 5.37 Å, all at 6.88 Å and none at 7.33 Å", "energy_meV_per_magnetic_atom": -0.8}, {"order": "parallel spins", "energy_meV_per_magnetic_atom": 0}]}, "structure": {"cell": {"a": 13.649, "b": 5.372, "c": 13.752, "beta": 117.78}, "sites": [["Cs", "8f", 0.164, 0.2413, 0.0816], ["Ni", "4e", 0, 0.0043, 0.25], ["V", "4e", 0, 0.4955, 0.25], ["S", "8f", 0.0767, 0.2597, 0.6788], ["S", "8f", 0.1227, 0.2597, 0.3748]], "relaxed_in": "r²SCAN+rVV10", "starting_structure": "a calculated one from the Alexandria database"}, "ground_state": {"method": "r²SCAN+rVV10", "program": "dft", "energy_above_hull_meV_per_atom": 0}, "notes_on_the_results": {"notes": ["By their coarse meshes of k-points, the list's energies can be several meV off.", "The crystal's relaxation began in space group Fddd with 16 atoms in the primitive cell, and didn't keep that symmetry.", "Spins are opposed in all of the Ni–Ni pairs at 5.37 Å and in half at 6.88 Å. The spins form (−1 1 1) layers 2.5 Å apart, two up and two down.", "This is the lowest state found from 21 collinear starts. The list's distances and energies, per Ni, are from rougher runs with fewer k-points, on one structure close to the final one. With the two compared states relaxed and with the full k-points, this state lies 3.0 meV per Ni below parallel spins. The order that is lowest in the list has no final run to set against this one, so the pattern of the opposed spins is in doubt. The list leaves out further states, from −0.3 up.", "Parallel spins gain 56 meV per Ni by a distortion that changes the crystal's symmetry, to which an opposed order led, and the comparison allows for that."]}}